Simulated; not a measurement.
{"formula": "In2(CN2)3", "space_group": "R-3c", "property": "Seebeck coefficient against doping and temperature", "of": {"carriers": "holes"}, "method": {"name": "Boltzmann equation at a constant relaxation time, on r²SCAN's bands with spin–orbit coupling", "program": "The DFT code and BoltzTraP2 26.3.1", "known_error": "In our only tests with gaps over 1 eV in r²SCAN, on three oxides and TiCoSb, whose gaps reach 2.2 eV, it fell short of all 14 measured coefficients, typically by a third. Our checks add no k-points between the lines that a note describes, so a value can occasionally be off by several times what they show, above all where many bands cross near an edge, as in a supercell."}, "notes": ["Each mass is that of one parabolic band with as many holes and the same conductivity or Seebeck coefficient.", "The values without an axis are for grains of all orientations side by side.", "While one sign of carrier conducts, the coefficient depends on how the relaxation time changes with energy, and not on its length. The second set of values has scattering in proportion to the density of states, which in doped crystals missed measurements by more, nearly always falling short, and sometimes had the wrong sign.", "Doping only moves the Fermi level in the static crystal's bands, which is crude at 10²¹ per cm³. Phonon drag and polarons are left out, and whether the crystal can be so doped or so heated isn't calculated.", "The remaining notes are on the crystal's structure and ground state.", "The gap in r²SCAN is typically 20 to 30% too narrow, by our tests."], "caution": "Some of these results are doubtful; see the notes after them.", "values": {"net_doping_per_cm3": [1e+18, 1e+19, 1e+20, 1e+21], "seebeck_coefficient_microvolt_per_K": {"300 K": [722, 524, 326, 136], "600 K": [787, 588, 390, 193], "900 K": [820, 621, 423, 225]}, "seebeck_coefficient_with_scattering_by_density_of_states_microvolt_per_K": {"300 K": [694, 496, 298, 105], "600 K": [756, 557, 359, 164], "900 K": [795, 597, 399, 203]}, "seebeck_coefficient_by_axis_microvolt_per_K": {"a": {"300 K": [728, 530, 332, 142], "600 K": [795, 597, 398, 202], "900 K": [828, 630, 431, 233]}, "c": {"300 K": [714, 516, 318, 128], "600 K": [774, 575, 377, 179], "900 K": [806, 607, 409, 210]}}, "conductivity_over_relaxation_time_1e18_per_ohm_m_s": {"300 K": [0.0098, 0.098, 0.98, 9.8], "600 K": [0.0088, 0.088, 0.88, 8.4], "900 K": [0.0075, 0.075, 0.75, 7.1]}, "conductivity_over_relaxation_time_by_axis_1e18_per_ohm_m_s": {"a": {"300 K": [0.0084, 0.084, 0.85, 8.7], "600 K": [0.008, 0.08, 0.8, 7.8], "900 K": [0.0071, 0.071, 0.71, 6.8]}, "c": {"300 K": [0.013, 0.13, 1.3, 12], "600 K": [0.01, 0.1, 1.0, 9.6], "900 K": [0.0083, 0.083, 0.83, 7.7]}}, "fermi_level_below_the_valence_band_top_eV": {"300 K": [-0.16, -0.1, -0.04, 0.04], "600 K": [-0.37, -0.25, -0.13, 0.01], "900 K": [-0.59, -0.41, -0.23, -0.04]}, "conductivity_mass_in_electron_masses": {"300 K": [2.9, 2.9, 2.9, 2.9], "600 K": [3.2, 3.2, 3.2, 3.4], "900 K": [3.8, 3.8, 3.8, 4.0]}, "seebeck_mass_in_electron_masses": {"300 K": [5.9, 5.9, 5.8, 5.3], "600 K": [4.8, 4.8, 4.8, 4.5], "900 K": [4.2, 4.2, 4.2, 4.0]}, "highest_power_factor_over_relaxation_time_1e10_W_per_m_K2_s": {"300 K": 18, "600 K": 31, "900 K": 36}, "doping_at_that_power_factor_per_cm3": {"300 K": 7e+20, "600 K": 1e+21, "900 K": 1e+21}, "seebeck_coefficient_at_that_power_factor_microvolt_per_K": {"300 K": 160, "600 K": 193, "900 K": 225}, "gap_of_these_bands_eV": 2.63}, "structure": {"cell": {"a": 6.094, "c": 28.914}, "sites": [["In", "12c", 0, 0, 0.1638], ["C", "18e", 0.303, 0, 0.25], ["N", "36f", 0.0047, 0.3987, 0.9574]], "relaxed_in": "r²SCAN", "starting_structure": "a calculated one from the Alexandria database"}, "ground_state": {"method": "r²SCAN", "program": "dft", "energy_above_hull_meV_per_atom": 0, "magnetic_order": "none"}, "notes_on_the_results": {"notes": ["The bands have a gap of 2.63 eV, against a gap of 2.63 eV without spin–orbit coupling.", "Within 0.3 eV of their top, the valence bands have maxima at Γ (one valley, shared by 2 bands) and at the zone-boundary point k = (0, 0, 1.5) (one valley, shared by 2 bands, 0.15 eV lower). Here k is in the reciprocal axes of the conventional cell. Valleys with a barrier of under 15 meV between them count as one. Where two bands cross, the interpolation can make the crossing look like a valley.", "The sums count the calculated bands' states within 1.2 eV of the band edges, with BoltzTraP2's limit on the Fermi function's argument (fd._FD_XMAX) set to 60. For the second set, our script finds the mean squared velocity at each energy in bins of 0.005 meV, on up to eight randomly shifted k-meshes.", "BoltzTraP2 interpolated the bands from 351 k-points that symmetry leaves distinct, and misses further points near the edges by about 1 meV. The crystal's lattice planes lie up to 9.6 Å apart, so each k-point near a band edge was put on a line of 16 across the zone, at right angles to those planes. As a check, the sums were repeated with lines of half as many, and with a Fourier series that is smoother from one line to the next, each time with other random shifts. That changes the given tables of Seebeck coefficients and conductivities by 3% or less, with a coefficient's size taken as at least 86 μV/K and at most 500.", "The highest power factor is sought among the dopings of 10¹⁷ to 10²¹ per cm³ that give the coefficient the carriers' own sign, and leave the Fermi level within 0.5 eV of the gap. At 600 and 900 K it is still rising at one of those limits."]}, "run_times": {"this_property": ["r²SCAN+SOC single point with band energies, 3 runs (22 atoms, 32 k-points): from 12 s (bands at 19 k-points) to 27 s (bands at 81 k-points) on 16 vCPUs (AMD EPYC), summing to 59 s.", "r²SCAN+SOC single point with band energies (22 atoms, 32 k-points, bands at 249 k-points): 4.4 min on 16 vCPUs (Intel Xeon).", "BoltzTraP2, band interpolation and Boltzmann transport, 3 runs (22 atoms, 10 bands): from 23 s to 26 s (both of those: 351 irreducible k-points) on 4 vCPUs (AMD EPYC), summing to 72 s.", "BoltzTraP2, band interpolation and search for valleys (22 atoms, 10 bands, 108 irreducible k-points): 3 s on 4 vCPUs (Intel Xeon).", "Together these used 91 vCPU-minutes."]}}